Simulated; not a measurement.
{"formula": "Zr12ZnIn3", "space_group": "P4/mmm", "property": "optical response and colour of a metal", "method": {"name": "r²SCAN", "program": "dft", "known_error": "In our tests on 21 metals, its reflectance near 633 nm missed the measured one by 4 percentage points in the median, but by 19 to 28 in copper, TiN and AuAl₂, and in an earlier test by 38 in VN."}, "notes": ["The spectrum is that of independent particles, without local fields or spin–orbit coupling. The free electrons' damping isn't calculated, but taken as 0.1 eV. The transitions between bands are smeared by 0.1 eV, and their lifetimes, which would smooth peaks and dips, are left out.", "A reflectance is a flat surface's at normal incidence, and the colour is that of its mirror reflection in daylight. They and ε are means over polarisations. The film is free-standing and has that mean ε, and the sunlight is AM1.5G. The sphere is far smaller than the wavelength, and a value for a range is a mean over photon energy.", "The lowest plasmon is taken as the first energy at which ε₁ rises through zero with an ε₂ under 2, or under 5 if that zero is sharp. The strongest peak of energy loss can lie far higher. Over 8 eV ε₁ often grazes zero, so the plasmon can be many eV wide, and another zero could have counted. Its energy hasn't been tested against measurement."], "structure": {"cell": {"a": 4.439, "c": 17.714}, "sites": [["Zr", "1a", 0, 0, 0], ["Zr", "1b", 0, 0, 0.5], ["Zr", "2g", 0, 0, 0.2463], ["Zr", "4i", 0, 0.5, 0.1196], ["Zr", "4i", 0, 0.5, 0.3734], ["Zn", "1c", 0.5, 0.5, 0], ["In", "1d", 0.5, 0.5, 0.5], ["In", "2h", 0.5, 0.5, 0.2461]], "relaxed_in": "r²SCAN", "starting_structure": "a calculated one from the Alexandria database"}, "values": {"unscreened_plasma_energy_of_free_electrons_eV": 3.3, "polarisation_of_plasmon_and_onset": "none, as they are those of the mean ε", "lowest_plasmon_eV": 15.89, "interband_onset_eV": null, "reflectance_percent": {"450 nm": 52, "550 nm": 56, "633 nm": 59, "650 nm": 58}, "permittivity_at_633_nm": {"ε1": -3.5, "ε2": 22}, "interband_ε2": {"0.5 eV": 64, "0.75 eV": 67, "1 eV": 50, "1.25 eV": 42, "1.5 eV": 30, "2 eV": 22, "3 eV": 15, "5 eV": 5.5}, "plasmonic_quality_−ε1/ε2_at_633_nm": 0.16, "colour_CIELAB": {"L*": 80, "a*": 0, "b*": 4, "C*": 4}, "sunlight_absorbed_by_an_opaque_piece_percent": 38, "daylight_through_a_10_nm_film_percent": 22, "width_of_hyperbolic_range_eV": 0.0, "absorption_of_a_small_sphere_in_water_um2_per_um3": {"400 to 700 nm": 15, "700 to 1350 nm": 4.3}, "mean_interband_ε2_from_800_to_2500_nm": 50}, "ground_state": {"method": "r²SCAN", "program": "dft", "energy_above_hull_meV_per_atom": 10, "magnetic_order": "none"}, "notes_on_the_results": {"notes": ["The mean ε₁ first rises through zero at 0.58 eV, but with an ε₂ of 67 that is too damped to count as a plasmon. The lowest zero that is sharp, or has little loss, is the plasmon at 15.89 eV.", "Up to 8 eV, the mean ε₂ of the transitions between bands has a local peak of 9.5 at 7.0 eV. It is already over 1 at 0.3 eV, the lowest energy that is looked at, so no onset is given. A clear window, in which it stays under 1 just above the plasmon, is looked for only where the plasmon lies under 5 eV.", "Between 0.5 and 5 eV, a small sphere of it in water absorbs with its most prominent peak at 4.92 eV, where its cross-section for each volume is 91 μm² per μm³ and ε is −2.5 + 5.6i. The sphere's plasmon needs ε₁ near −3.5 and a small ε₂.", "From 6.02 eV to 6.23 eV, ε₁ is negative for one polarisation and positive for another. But to count as hyperbolic it has to be larger in size than ε₂ in both, and no such range is 0.05 eV wide. Within that stretch it comes nearest at 6.12 eV, where ε is 0.24 + 6.3i across c and −0.58 + 6.3i along c."]}, "run_times": {"this_property": ["r²SCAN single point with independent-particle optics (16 atoms, 196 k-points, 98-point k-mesh for the optics, 258 bands, k·p interpolation between the k-points): 2.9 min on 4 vCPUs (AMD EPYC)."]}}